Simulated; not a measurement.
{"formula": "Mn3O4F2", "space_group": "P1", "property": "relaxed structure and formation energy", "method": {"name": "r²SCAN+U (U = 1.7 eV on Mn)", "program": "dft", "known_error": "On oxides and halides with a U in our tests, it missed measured formation enthalpies by 0.03 eV per atom and volumes by 1% on average. Its competing phases and elements may have used any of our builds. Put on one zero, their energies agreed within 0.13 meV per atom in nine of ten, but about one magnetic run in fifty ended in another state."}, "notes": ["A learned potential took the relaxation's first steps, and DFT finished it. No distortion of lower symmetry was looked for, except any that an order of spins or orbitals brings, so the crystal may be unstable against one.", "The hull is built from a list of measured and predicted phases of these elements, in the same method. Most of those were relaxed by a learned potential and then loosely by DFT, which in a few left the potential's cell as it was.", "The energies of the metals with a U, and of O₂, F₂ and Cl₂, each have a shift that is fitted to measured formation enthalpies.", "In our tests on fluorides of Cr and Co, the method favoured the metal's higher valence by about 0.2 eV per metal atom, which bears on the energy above the hull.", "A label such as Mn1 counts that element's sites, in the structure's order.", "The formation energy is relative to Mn's fitted energy, O₂'s fitted energy and F₂'s fitted energy.", "In our tests on oxides, the gap in r²SCAN with a U missed measured ones by 0.5 eV on average, and was about as often too wide as too narrow.", "r²SCAN+U can choose the wrong magnetic order, or give one to a crystal that really has none."], "caution": "Some of these results are doubtful; see the notes after them.", "structure": {"cell": {"a": 4.628, "b": 5.406, "c": 7.619, "alpha": 84.32, "beta": 85.11, "gamma": 85.68}, "sites": [["Mn", "1a", 0, 0, 0], ["Mn", "1a", -0.0014, 0.3247, 0.6641], ["Mn", "1a", 0.4625, 0.4749, 0.9859], ["Mn", "1a", 0.4697, 0.1471, 0.3174], ["Mn", "1a", 0.486, 0.8085, 0.669], ["Mn", "1a", 0.9797, 0.6483, 0.3262], ["O", "1a", 0.1756, 0.0162, 0.7672], ["O", "1a", 0.1749, 0.3467, 0.4236], ["O", "1a", 0.1823, 0.6936, 0.0945], ["O", "1a", 0.2768, 0.195, 0.0843], ["O", "1a", 0.3126, 0.5234, 0.7751], ["O", "1a", 0.7862, 0.2805, 0.8958], ["O", "1a", 0.7901, 0.9552, 0.2262], ["O", "1a", 0.7947, 0.6146, 0.5602], ["F", "1a", 0.2961, 0.8528, 0.4244], ["F", "1a", 0.6624, 0.1051, 0.5593], ["F", "1a", 0.6523, 0.4453, 0.2127], ["F", "1a", 0.6932, 0.772, 0.9167]], "relaxed_in": "r²SCAN+U (U = 1.7 eV on Mn)", "before_relaxation": {"source": "a calculated one from the Materials Project", "space_group": "P1", "cell": {"a": 4.712, "b": 5.543, "c": 7.726, "alpha": 84.16, "beta": 85.26, "gamma": 85.07}, "sites": [["Mn", "1a", 0, 0, 0], ["Mn", "1a", 0.0015, 0.3284, 0.6661], ["Mn", "1a", 0.4628, 0.4762, 0.9855], ["Mn", "1a", 0.469, 0.1479, 0.3177], ["Mn", "1a", 0.4812, 0.8087, 0.6664], ["Mn", "1a", 0.9754, 0.6463, 0.325], ["O", "1a", 0.1762, 0.0204, 0.7662], ["O", "1a", 0.1787, 0.3512, 0.4264], ["O", "1a", 0.1873, 0.6956, 0.0972], ["O", "1a", 0.2821, 0.198, 0.0894], ["O", "1a", 0.3053, 0.5276, 0.7722], ["O", "1a", 0.7839, 0.2795, 0.8931], ["O", "1a", 0.788, 0.9533, 0.226], ["O", "1a", 0.7912, 0.6123, 0.5598], ["F", "1a", 0.2873, 0.8567, 0.4229], ["F", "1a", 0.6597, 0.1007, 0.5553], ["F", "1a", 0.6602, 0.4428, 0.215], ["F", "1a", 0.685, 0.7678, 0.9095]]}}, "values": {"formation_energy_eV_per_atom": -2.166, "energy_above_hull_meV_per_atom": 42, "band_gap_eV": 0.44, "gap_is_direct": false, "least_direct_gap_eV": 0.72, "density_g_per_cm3": 4.7, "volume_Å3_per_atom": 10.48, "magnetic_order": "ferrimagnetic", "kind_of_order_is_decided_in_this_method": false, "net_moment_μB_per_formula_unit": 7.0, "dimensions_of_bonding": 3, "is_polar": true, "nearest_neighbours_Å": {"Mn–O": 1.79, "Mn–F": 1.91}, "neighbours": {"Mn1": "5 O (1 at 1.88, 1 at 1.89 and 3 at 1.91 Å) and 1 F at 2.12 Å [MnO₅F octahedron, angles 79 to 101°]", "Mn2": "5 O at 1.91 to 2.15 Å and 1 F at 2.27 Å [MnO₅F octahedron, uneven bonds, angles 77 to 103°]", "Mn3": "4 O (1 at 1.79, 1 at 1.86 and 2 at 1.88 Å) and 2 F at 1.99 and 2.00 Å [MnO₄F₂ octahedron, angles 85 to 101°]", "Mn4": "3 O (1 at 1.86, 1 at 1.87 and 1 at 2.04 Å) and 3 F (1 at 1.91, 1 at 1.95 and 1 at 2.10 Å) [MnO₃F₃ octahedron, uneven bonds, angles 80 to 100°]", "Mn5": "3 O (1 at 1.87, 1 at 1.89 and 1 at 1.90 Å) and 3 F (1 at 1.94, 1 at 2.11 and 1 at 2.17 Å) [MnO₃F₃ octahedron, uneven bonds, angles 79 to 100°]", "Mn6": "4 O at 1.91 to 1.94 Å and 2 F at 2.13 and 2.22 Å [MnO₄F₂ octahedron, uneven bonds, angles 78 to 102°]", "O1, O2, O3, O6, O7 and O8": "3 Mn at 1.86 to 1.95 Å", "O4": "3 Mn (1 at 1.86, 1 at 1.91 and 1 at 2.04 Å)", "O5": "3 Mn (1 at 1.79, 1 at 1.87 and 1 at 2.15 Å, the nearest two 103° apart)", "F1 and F3": "3 Mn at 1.91 to 2.22 Å", "F2 and F4": "3 Mn at 1.94 to 2.27 Å"}, "shortest_distances_of_other_pairs_Å": {"Mn–Mn": 2.87}, "lowest_mixture_of_other_formulas": [{"formula": "MnO2", "space_group": "P4_2/mnm", "share_of_atoms": 0.667, "formation_energy_eV_per_atom": -1.836, "structure_is_from": "the Materials Project"}, {"formula": "MnF2", "space_group": "P4_2/mnm", "share_of_atoms": 0.333, "formation_energy_eV_per_atom": -2.953, "structure_is_from": "the Materials Project"}], "energy_above_that_mixture_meV_per_atom": 42}, "notes_on_the_results": {"notes": ["Through their 5 O and 1 F, Mn1 and Mn2 each share edges with 2 Mn, and corners with 8 Mn (Mn–O/F–Mn 126 to 145°). Through their 4 O and 2 F, Mn3 and Mn6 each share edges with 2 Mn, and corners with 8 Mn (Mn–O/F–Mn 128 to 145°). Through their 3 O and 3 F, Mn4 and Mn5 each share edges with 2 Mn, and corners with 8 Mn (Mn–O/F–Mn 126 to 131°).", "Another structure of this formula, one from the Materials Project in space group P-1, lies 6 meV per atom below the crystal. That structure has a formation energy of −2.172 eV per atom and 10.2 Å³ per atom, and is listed with 18 atoms in its primitive cell. On its own mesh of k-points, that structure's gap is 1.4 eV in r²SCAN+U (a full calculation may find another magnetic order, and a gap that differs by about 1 eV).", "The magnetic order is undecided, since the lowest states are too close to rank with confidence.", "Occupations of the d shells' natural orbitals, out of 1 for each spin, with U = 1.7 eV on Mn: Mn1, majority 0.99 × 3, 0.59, 0.50 and minority 0.31, 0.22, 0.12 × 2, 0.09; Mn2, majority 1.00, 0.99 × 2, 0.95, 0.46 and minority 0.25, 0.12, 0.08, 0.07, 0.06; Mn3, majority 0.99 × 2, 0.98, 0.55, 0.50 and minority 0.29, 0.26, 0.15, 0.13, 0.09; Mn4, majority 0.99 × 3, 0.92, 0.43 and minority 0.25, 0.14, 0.11, 0.08, 0.04. Other sites are left out.", "The electrons with a U may settle in several states, and this is the lowest that a search found in this cell.", "The band gap is indirect, from the zone-boundary point k = (0.5, 0, 0) to the zone-boundary point k = (0, 0, 0.5). Both edges of the gap belong to the majority spin. The least direct gap within one spin lies at a point near k = (0.01, 0.18, −0.44). Here k is in the reciprocal axes of the conventional cell."]}, "run_times": {"relaxation_and_ground_state": ["The learned potential PET-OMat, first guess at the structure, which DFT may not use (18 atoms): 7 s on 4 vCPUs (Intel Xeon).", "r²SCAN+U single point, 59 runs (spin-polarised): from 9 s (18 atoms, 48 k-points) to 2.2 min (18 atoms, 216 k-points) on 16 vCPUs (Intel Xeon), summing to 36 min.", "r²SCAN+U single point, 2 runs (18 atoms, 32 k-points, spin-polarised, light settings): 30 to 36 s each on 4 vCPUs (Intel Xeon).", "r²SCAN+U search for the lowest filling of the orbitals, 2 runs (18 atoms, 18 k-points, spin-polarised, light settings): 50 to 75 s each on 4 vCPUs (Intel Xeon).", "r²SCAN+U relaxation, 8 runs (spin-polarised): from 47 s (18 atoms, 96 k-points, 7 steps) to 4.3 min (36 atoms, 60 k-points, 8 steps) on 16 vCPUs (Intel Xeon), summing to 17 min.", "r²SCAN+U single point with band energies, 3 runs (18 atoms, 216 k-points, spin-polarised): from 53 s (bands at 15 k-points) to 2.5 min (bands at 336 k-points) on 16 vCPUs (Intel Xeon), summing to 4.6 min.", "Together these used 16 vCPU-hours."]}}